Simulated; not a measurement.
{"formula": "YCo12B6", "space_group": "R-3m", "property": "Bader charges", "method": {"name": "r²SCAN, with Bader's analysis of the density", "program": "our DFT code", "known_error": "In our tests on over 100 crystals, our DFT code's and VASP's mean charges of an element differed by 0.01 e in the median, and by about 0.3 e at most, in perchlorates, where our DFT code's match a calculation with all the electrons."}, "notes": ["Sites are numbered by element in the order of the structure's list, and are given only where an element's atoms differ by 0.05 e or more.", "A Bader charge is not an oxidation state: in a salt it's usually smaller, and in an alloy it also counts how the atoms share the space.", "Our own script averages the atoms' charges, and gives any maximum of the density on a bond between two like atoms of a non-metal or metalloid to those atoms.", "Electrons between the atoms, as in an electride, count as an atom's unless the density has a maximum there.", "The remaining notes are on the crystal's structure and ground state.", "r²SCAN puts the magnetic metals Cr, Fe and Co too low in energy beside many of their compounds, so one that has been made can seem unstable, most of all where that element is among its competing phases.", "r²SCAN can give a metal moments that are too large, or that the real one lacks, and can choose the wrong order."], "structure": {"cell": {"a": 9.342, "c": 7.358}, "sites": [["Y", "3a", 0, 0, 0], ["Co", "18g", 0.3674, 0, 0.5], ["Co", "18h", 0.0907, 0.9093, 0.3671], ["B", "18h", 0.1493, 0.8507, 0.6199]], "relaxed_in": "r²SCAN", "starting_structure": "a calculated one from the Materials Project"}, "values": {"mean_charges_e": {"Y": 1.86, "Co": 0.04, "B": -0.38}, "charges_of_unlike_sites_e": {"Co1": -0.04, "Co2": 0.11}, "mean_basin_volumes_Å3": {"Y": 14.4, "Co": 10.3, "B": 7.8}}, "ground_state": {"method": "r²SCAN", "program": "our DFT code", "energy_above_hull_meV_per_atom": 22, "magnetic_order": "ferromagnetic"}, "run_times": {"this_property": ["Our DFT code, r²SCAN single point with Bader charges (19 atoms, 1,024 k-points, spin-polarised): 98 s on 16 vCPUs (AMD EPYC)."]}}